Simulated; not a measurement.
{"formula": "PdAgAu2", "space_group": "Fm-3m", "property": "orbital make-up of the electronic states", "method": {"name": "r²SCAN, with Löwdin's projections of the states", "program": "our DFT code", "known_error": "In our tests on 61 crystals, our DFT code and VASP agreed within 0.05 eV on a centre and 1 point on a share nine times in ten, but another choice of orbitals often changes a share by 10 to 60% of itself, and typically moves a centre by 0.1 eV, or by 0.3 for an early metal's d and 0.7 for a metal's p."}, "notes": ["Our DFT code projects the states on free atoms' orbitals, made orthogonal by Löwdin's method, and our own script averages over energy, so counts and shares are approximate.", "A shell's centre is the mean energy of the middle 80% of its filled states, over all its element's atoms, and its marks are the means around their 10% and 90% points. Its count includes its share of the bonds, so a formally empty shell has one too.", "Energies are from the Fermi level, and states are counted down to −12 eV. A shell may have gaps between its marks, so its centre is a mean and needn't be a level. Weight in a distant band can pull a mark far out, and the centre too.", "Densities of states are of both spins, and are converged to about 5%, except beside narrow peaks and in dips. Those at the Fermi level are averaged over about 0.1 eV, so beside a steep edge they take in its tail.", "These states are calculated without spin–orbit coupling, which would split Au 5d."], "caution": "Some of these results are doubtful; see the notes after them.", "values": {"filled_shells": {"Pd 4d": {"electrons_per_atom": 9.5, "centre_eV": -2.21, "lower_mark_eV": -4.9, "upper_mark_eV": -1.1}, "Ag 4d": {"electrons_per_atom": 9.8, "centre_eV": -4.52, "lower_mark_eV": -6.0, "upper_mark_eV": -2.8}, "Au 5d": {"electrons_per_atom": 9.8, "centre_eV": -4.05, "lower_mark_eV": -5.8, "upper_mark_eV": -2.0}}, "states_at_the_fermi_level_per_eV_per_atom": 0.27, "mean_states_per_eV_per_atom_in_ranges_from_the_fermi_level": {"−1.5 to 0 eV": 0.86, "−0.3 to 0 eV": 0.29, "0 to 0.3 eV": 0.27, "0 to 1.5 eV": 0.28}, "shares_at_the_fermi_level_percent": {"Pd 4d": 27, "Au 5d": 12, "Ag 4d": 4, "the rest": 56}, "states_at_the_fermi_level_per_eV_per_atom_of_its_element": {"Pd 4d": 0.3, "Ag 4d": 0.048, "Au 5d": 0.066}}, "structure": {"cell": {"a": 6.462}, "sites": [["Pd", "4a", 0, 0, 0], ["Ag", "4b", 0.5, 0.5, 0.5], ["Au", "8c", 0.25, 0.25, 0.25]], "relaxed_in": "r²SCAN", "starting_structure": "a calculated one from the Materials Project"}, "ground_state": {"method": "r²SCAN", "program": "our DFT code", "energy_above_hull_meV_per_atom": 31, "magnetic_order": "none"}, "notes_on_the_results": {"notes": ["Within 1.5 eV of the Fermi level the density of states, per eV and atom and averaged over about 0.1 eV, is highest (2.58) at −1.40 eV. It stays above half of that from −1.98 to −1.12 eV, which reaches beyond those 1.5 eV. Within 1.5 eV of the Fermi level it is lowest (0.25) at −0.80 eV.", "The rest of the states lies in shells that aren't named, such as most elements' outer s, or in no orbital, as between the atoms. At the Fermi level it is so large that the named shells are a poor description. Most metals' empty p shells aren't projected on, so their neighbours' counts and shares take in part of that weight.", "The remaining notes are on the crystal's structure and ground state.", "The crystal lies 31 meV per atom above another structure of this formula, one from Alexandria in space group P4/mmm."]}, "run_times": {"this_property": ["Our DFT code, r²SCAN single point with density of states (4 atoms, 10×10×10 k-mesh, 18×18×18 k-mesh for the density of states): 21 s on 4 vCPUs (Intel Xeon)."]}}